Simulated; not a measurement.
{"material": "amorphous Al₇₉P₂₁ oxide", "family": "silicate glasses and oxynitrides", "design": {"base": "Al", "second": "P", "second_percent": 21, "third": null, "third_percent": 0, "fourth": null, "fourth_percent": 0, "nitrogen": 0}, "nominal_atomic_percent": {"Al": 29.15, "O": 63.1, "P": 7.75}, "method": "One cell of this glass, which learned potentials quenched from the melt and DFT then relaxed. One cell's values scatter about the glass's. Springs kept the hot anions from pairing. So fast a quench leaves more disorder than a real glass has, and the composition may really crystallise or unmix. VASP then calculated the cells in r²SCAN+rVV10 at one k-point, without spin. A cell counts as relaxed if no force is over 0.15 eV/Å. A learned potential proposes how the ions follow a strain or a field, and directions in which it slides are pinned. That can leave one cell's modulus a fifth too high. The moduli are Voigt's averages, an upper bound. Neighbours are counted within 1.32 times the cation's usual distance to its three nearest anions, and their means are over the cations. The mean bond length averages each kind of bond's median. The formation energy is from the elements' crystals and molecules, whose runs had their own cutoff and k-meshes, with no correction. The electrons' responses are plain r²SCAN's. The spectrum is of independent electrons on a finer mesh, with the empty bands raised by HSE06's shift. Tauc's line is fitted where α is 30,000 to 200,000 per cm, and no gap is given where it ends well below the cells' lowest transitions. The index is at 633 nm, from ε∞ in a finite field, with that spectrum's dispersion.", "check_against_measurements": {"summary": "Against measurements on dense films and bulk glasses of oxides and oxynitrides, this method's mean error, and its root-mean-square error in a change, were: density 1% low and 5% (45 cases); Young's modulus 18% low and 21% (29 cases); index 1% high and 3% (34 cases); dielectric constant κ 3% low and 37% (76 cases); Tauc gap 13% low and 23% (31 cases, and 1 with no value). Over amorphous materials of all sorts, they were 1% high and 2% for 50 bond lengths, and 1% high and 13% for 53 coordination numbers. No formation energy or thermal conductivity was compared.", "properties": {"density": {"bar": "met", "least_change_taken_as_resolved": "12%"}, "Young's modulus": {"bar": "missed, with an error in a change of 21% (23% among films), against a bar of 11% and 64% for predicting no change", "least_change_taken_as_resolved": "26%"}, "refractive index": {"bar": "missed, with an error in a change of 4.1% among films, against a bar of 3.5% and 19% for predicting no change", "least_change_taken_as_resolved": "7%"}, "dielectric constant κ": {"bar": "missed, with an error in a change of 37% (45% among films), against a bar of 15% and 90% for predicting no change", "least_change_taken_as_resolved": "45%"}, "Tauc gap": {"bar": "missed, with an error in a change of 23%, against a bar of 9% and 39% for predicting no change", "least_change_taken_as_resolved": "26%"}, "mean bond length": {"bar": "missed, with an error in a change of 2.7% among films, against a bar of 2% and 22% for predicting no change", "least_change_taken_as_resolved": "4%"}, "mean coordination number": {"bar": "missed, with an error in a change of 13% (15% among films), against a bar of 10% and 69% for predicting no change", "least_change_taken_as_resolved": "17%"}}}, "atoms_in_the_cell": {"Al": 30, "O": 65, "P": 8}, "density_g_per_cm3": 2.808, "youngs_modulus_gpa": 94.249, "mean_coordination": 4.342, "mean_bond_length_angstrom": 1.744, "formation_energy_ev_per_atom": -3.008, "bulk_modulus_gpa": 74.521, "shear_modulus_gpa": 36.553, "failures": [], "structure_from_the_learned_potential": {"cubic_cell_side_angstrom": 10.738, "positions_angstrom": {"Al": [[5.093, 9.952, 1.792], [1.309, 2.938, 9.272], [9.467, 9.17, 8.922], [10.122, 2.342, 0.234], [4.797, 4.429, 1.835], [0.24, 3.223, 4.25], [7.569, 8.352, 0.327], [8.237, 1.889, 5.325], [2.082, 0.158, 0.49], [8.768, 1.587, 2.437], [9.982, 9.933, 1.468], [4.745, 10.269, 6.863], [0.385, 5.462, 10.474], [7.675, 9.73, 3.861], [4.691, 8.78, 4.225], [0.652, 1.497, 6.342], [8.995, 1.612, 8.282], [3.856, 4.384, 8.127], [2.011, 8.873, 2.593], [8.091, 6.959, 3.32], [6.1, 1.995, 7.981], [3.019, 8.709, 9.002], [1.952, 9.602, 5.565], [5.035, 10.463, 9.977], [2.468, 1.037, 3.635], [1.814, 3.142, 1.647], [4.358, 2.733, 10.495], [7.348, 3.385, 10.564], [6.687, 4.434, 6.915], [1.066, 0.382, 8.609]], "O": [[4.54, 5.417, 3.346], [8.554, 10.558, 2.584], [7.548, 2.448, 9.08], [10.01, 8.434, 2.45], [8.088, 10.699, 5.43], [6.244, 9.417, 6.448], [6.98, 5.696, 3.864], [1.28, 10.607, 6.782], [4.995, 1.186, 6.895], [1.041, 3.909, 2.949], [1.904, 9.899, 9.508], [6.94, 1.533, 3.899], [3.135, 3.315, 9.331], [2.081, 1.386, 1.98], [3.782, 8.915, 2.669], [9.641, 1.714, 6.55], [7.782, 5.529, 7.822], [5.162, 7.257, 4.817], [0.006, 8.098, 8.259], [8.529, 9.02, 7.394], [5.619, 0.983, 1.879], [0.669, 3.704, 0.294], [9.094, 9.303, 10.699], [5.503, 3.24, 2.994], [1.306, 1.83, 4.74], [9.76, 6.195, 3.384], [0.592, 6.158, 6.752], [2.366, 7.733, 7.681], [1.351, 1.403, 10.222], [10.6, 6.432, 1.068], [5.546, 5.048, 5.732], [3.455, 3.391, 1.198], [8.499, 2.743, 1.037], [5.19, 1.415, 9.599], [3.82, 10.511, 0.53], [9.366, 2.422, 3.955], [7.475, 0.457, 7.781], [1.117, 9.669, 1.307], [9.797, 5.831, 9.347], [2.078, 5.896, 10.438], [0.936, 4.485, 8.427], [1.374, 7.262, 2.915], [6.138, 9.491, 0.292], [10.033, 0.105, 8.725], [4.376, 5.864, 0.813], [0.859, 8.264, 5.785], [7.312, 2.876, 6.432], [10.196, 1.038, 1.388], [7.521, 7.465, 1.755], [3.564, 7.847, 10.391], [0.421, 3.919, 5.932], [7.671, 5.083, 10.307], [5.735, 3.602, 0.418], [3.728, 9.484, 5.616], [4.443, 9.629, 8.506], [1.427, 1.978, 7.802], [5.966, 9.658, 3.398], [8.076, 8.217, 4.471], [4.121, 5.881, 9.015], [1.828, 10.111, 3.908], [2.716, 4.669, 6.751], [5.456, 3.732, 7.992], [10.061, 2.631, 9.276], [4.245, 1.253, 3.923], [7.869, 7.432, 9.504]], "P": [[1.206, 4.734, 6.956], [0.925, 7.631, 7.16], [7.599, 10.017, 6.767], [5.552, 5.83, 4.406], [8.276, 5.951, 9.224], [5.547, 1.76, 3.204], [3.551, 6.312, 10.383], [10.645, 7.035, 2.466]]}}, "structure_relaxed_by_dft": {"cubic_cell_side_angstrom": 10.744, "positions_angstrom": {"Al": [[5.098, 9.955, 1.795], [1.311, 2.938, 9.277], [9.478, 9.187, 8.925], [10.122, 2.349, 0.231], [4.794, 4.426, 1.833], [0.237, 3.223, 4.261], [7.565, 8.36, 0.323], [8.24, 1.884, 5.327], [2.087, 0.164, 0.492], [8.779, 1.587, 2.435], [9.988, 9.941, 1.465], [4.743, 10.264, 6.871], [0.389, 5.458, 10.463], [7.686, 9.726, 3.863], [4.699, 8.788, 4.226], [0.651, 1.485, 6.346], [8.997, 1.62, 8.286], [3.862, 4.391, 8.129], [2.013, 8.88, 2.594], [8.095, 6.964, 3.318], [6.099, 1.995, 7.984], [3.017, 8.717, 9.012], [1.955, 9.607, 5.567], [5.038, 10.477, 9.984], [2.474, 1.045, 3.643], [1.815, 3.142, 1.647], [4.355, 2.741, 10.493], [7.347, 3.378, 10.575], [6.695, 4.436, 6.92], [1.068, 0.386, 8.621]], "O": [[4.54, 5.395, 3.358], [8.572, 10.564, 2.597], [7.545, 2.438, 9.092], [10.017, 8.43, 2.423], [8.09, 10.698, 5.434], [6.247, 9.424, 6.461], [6.977, 5.703, 3.843], [1.286, 10.606, 6.792], [4.999, 1.176, 6.902], [1.042, 3.898, 2.954], [1.898, 9.903, 9.52], [6.937, 1.53, 3.914], [3.133, 3.316, 9.327], [2.084, 1.388, 1.986], [3.785, 8.926, 2.673], [9.647, 1.711, 6.55], [7.784, 5.524, 7.84], [5.163, 7.256, 4.796], [10.741, 8.116, 8.245], [8.524, 9.034, 7.411], [5.625, 0.971, 1.889], [0.675, 3.704, 0.289], [9.093, 9.312, 10.698], [5.525, 3.233, 2.972], [1.305, 1.83, 4.749], [9.761, 6.199, 3.371], [0.596, 6.167, 6.773], [2.359, 7.739, 7.697], [1.352, 1.406, 10.227], [10.619, 6.412, 1.068], [5.564, 5.061, 5.733], [3.453, 3.391, 1.19], [8.496, 2.739, 1.043], [5.185, 1.423, 9.602], [3.822, 10.515, 0.528], [9.373, 2.415, 3.958], [7.48, 0.465, 7.778], [1.117, 9.683, 1.312], [9.806, 5.859, 9.347], [2.078, 5.9, 10.432], [0.92, 4.482, 8.437], [1.37, 7.267, 2.911], [6.143, 9.503, 0.286], [10.038, 0.115, 8.728], [4.358, 5.863, 0.823], [0.869, 8.263, 5.785], [7.319, 2.879, 6.434], [10.199, 1.035, 1.375], [7.518, 7.488, 1.762], [3.562, 7.848, 10.399], [0.423, 3.938, 5.933], [7.711, 5.065, 10.318], [5.732, 3.611, 0.407], [3.733, 9.481, 5.619], [4.438, 9.641, 8.518], [1.416, 1.979, 7.806], [5.977, 9.663, 3.404], [8.095, 8.216, 4.48], [4.129, 5.877, 9.033], [1.834, 10.119, 3.909], [2.707, 4.685, 6.773], [5.462, 3.732, 7.992], [10.062, 2.638, 9.281], [4.248, 1.27, 3.924], [7.857, 7.42, 9.522]], "P": [[1.198, 4.741, 6.969], [0.925, 7.64, 7.164], [7.601, 10.026, 6.772], [5.556, 5.83, 4.401], [8.284, 5.949, 9.235], [5.558, 1.76, 3.204], [3.548, 6.315, 10.391], [10.651, 7.034, 2.453]]}}, "run_times": ["melt and quench on the learned potential PET-MAD-S 1.6 (with VASP's single points, to correct its pressure), 6 runs (103 atoms): 6,043 to 7,873 s each on 4 vCPUs (AMD EPYC).", "r²SCAN+rVV10 relaxation in VASP, 6 runs (103 atoms): 193 to 383 s each on 16 vCPUs (AMD EPYC, Intel Xeon).", "r²SCAN response to a field in VASP, 4 runs (103 atoms): 509 to 1,897 s each on 16 vCPUs (AMD EPYC).", "r²SCAN response to a field in VASP (again, by damped steps, as the Born charges had missed their sum rule) (103 atoms): 1,474 s on 16 vCPUs (AMD EPYC).", "r²SCAN+rVV10 force constants in VASP, 4 runs (103 atoms): 351 to 609 s each on 16 vCPUs (AMD EPYC, Intel Xeon).", "r²SCAN+rVV10 elastic constants in VASP, 6 runs (103 atoms): 583 to 1,097 s each on 16 vCPUs (AMD EPYC, Intel Xeon).", "HSE06 levels in VASP, 4 runs (103 atoms): 101 to 181 s each on 16 vCPUs (AMD EPYC).", "r²SCAN optical spectrum in VASP, 4 runs (103 atoms): 392 to 612 s each on 16 vCPUs (AMD EPYC)."]}